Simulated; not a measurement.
{"formula": "CsNaTiS3", "space_group": "C2/c", "property": "effective masses", "method": {"name": "r²SCAN+rVV10 without spin–orbit coupling or phonons, as the bare bands' conductivity masses, averaged over each edge's carriers at 300 K", "program": "The DFT code and BoltzTraP2 26.3.1", "known_error": "In our tests against HSE06 with spin–orbit coupling, r²SCAN's mean masses were 8% off for the electrons of 12 semiconductors and 13% off for the holes of nine, which were mostly too light."}, "notes": ["A carrier's mass is the harmonic mean over directions.", "The distance to the next band is the least at one k-point, among the states within 0.1 eV of the edge.", "The remaining notes are on the crystal's structure and ground state.", "The gap in r²SCAN+rVV10 is typically 20 to 30% too narrow, by our tests."], "structure": {"cell": {"a": 7.133, "b": 13.067, "c": 6.745, "beta": 95.74}, "sites": [["Cs", "4e", 0, 0.2389, 0.25], ["Na", "4e", 0, 0.9273, 0.25], ["Ti", "4e", 0, 0.5509, 0.25], ["S", "4e", 0, 0.7187, 0.25], ["S", "8f", 0.2218, 0.479, 0.4977]], "relaxed_in": "r²SCAN+rVV10", "starting_structure": "a calculated one, made by putting other elements into a structure from the Materials Project or the Crystallography Open Database and relaxing it with the learned potential PET-OMat"}, "values": {"electron_mass_mₑ": 1.1, "electron_masses_by_direction_mₑ": {"at 20° from [101]": 0.6, "at 17° from [10−1]": 1.1, "along b": 20}, "electron_density_of_states_mass_mₑ": 1.8, "effective_density_of_conduction_states_at_300_K_per_cm3": 6.1e+19, "conduction_bottom_at": "Γ", "distance_to_the_next_conduction_band_eV": 0.63, "hole_mass_mₑ": 1.1, "hole_masses_by_direction_mₑ": {"at 9° from the normal to the ab plane": 0.6, "at 9° from a": 1.1, "along b": 9.3}, "hole_density_of_states_mass_mₑ": 2.0, "effective_density_of_valence_states_at_300_K_per_cm3": 7.1e+19, "valence_top_at": "Γ", "distance_to_the_next_valence_band_eV": 0.0}, "ground_state": {"method": "r²SCAN+rVV10", "program": "dft", "energy_above_hull_meV_per_atom": 4, "magnetic_order": "none"}, "run_times": {"this_property": ["r²SCAN+rVV10 single point with band energies, 5 runs (12 atoms, 32 k-points): from 8 s (bands at 63 k-points) to 18 s (bands at 320 k-points) on 16 vCPUs, summing to 65 s.", "r²SCAN+rVV10 single point with band energies (12 atoms, 32 k-points, bands at 28 k-points): 9 s on 4 vCPUs (AMD EPYC).", "BoltzTraP2, band interpolation and Boltzmann transport (12 atoms, 5 bands, 595 irreducible k-points): 31 s on 4 vCPUs (AMD EPYC).", "Together these used 20 vCPU-minutes."]}}